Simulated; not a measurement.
{"formula": "Sr2SnO4", "space_group": "Pbam", "property": "electronic permittivity and Born charges", "method": {"name": "HSE06 perturbation theory, with the ions held, on the structure from r²SCAN", "program": "dft", "known_error": "In our tests of HSE06 on 19 crystals without moments, the electronic permittivity was typically 2% from the measured one, and at worst 35% too low."}, "notes": ["The indices and the reflectance, at normal incidence, hold well below the gap and above the vibrations, and the polarisability is by Clausius and Mossotti's relation. A single permittivity is a mean over directions, and the single index and the reflectance follow from the mean electronic permittivity. The principal indices are listed lowest first, and the birefringence is their spread.", "Tensors have x along a and y in the plane of a and b, and a Born tensor is that of the atom at its site's listed position, with a row for each direction of the field. An element's sites are numbered in the structure's order.", "The structure's stability wasn't tested in HSE06.", "The values leave out spin–orbit coupling.", "The remaining notes are on the crystal's structure and ground state.", "The gap in r²SCAN is typically 20 to 30% too narrow, by our tests."], "caution": "Some of these results are doubtful; see the notes after them.", "values": {"electronic_permittivity": 3.53, "refractive_index": 1.88, "principal_refractive_indices": [1.852, 1.863, 1.917], "birefringence": 0.065, "reflectance_below_the_gap": 0.093, "electronic_polarisability_Å3_per_formula_unit": 11.3, "electronic_permittivity_tensor": [[3.47, 0, 0], [0, 3.43, 0], [0, 0, 3.68]], "born_charges_e": [{"site": "Sr", "mean": 2.45, "tensor": [[2.77, 0.23, 0], [0.36, 2.35, 0], [0, 0, 2.22]]}, {"site": "Sn", "mean": 3.84, "tensor": [[3.06, -0.13, 0], [-0.17, 3.65, 0], [0, 0, 4.82]]}, {"site": "O1", "mean": -2.21, "tensor": [[-2.24, -0.21, 0], [-0.2, -1.95, 0], [0, 0, -2.44]]}, {"site": "O2", "mean": -2.15, "tensor": [[-2.06, 0.06, 0], [0.17, -2.22, 0], [0, 0, -2.18]]}]}, "structure": {"cell": {"a": 6.088, "b": 10.101, "c": 3.371}, "sites": [["Sr", "4g", 0.0705, 0.3199, 0], ["Sn", "2b", 0, 0, 0.5], ["O", "4g", 0.2133, 0.0499, 0], ["O", "4h", 0.1289, 0.8154, 0.5]], "relaxed_in": "r²SCAN", "starting_structure": "a calculated one from the Alexandria database"}, "ground_state": {"method": "r²SCAN", "program": "dft", "energy_above_hull_meV_per_atom": 36, "magnetic_order": "none"}, "notes_on_the_results": {"notes": ["Those differ slightly, which adds to the error of any difference between the runs, and can by itself fail a check.", "The field's k-mesh was a little too coarse. So HSE06's response is corrected by two thirds of the change that r²SCAN shows from that mesh to a converged one, since HSE06's electronic permittivity changed by about that share in our tests. Uncorrected, the mean electronic permittivity is 3.49.", "The remaining notes are on the crystal's structure and ground state.", "The crystal lies 36 meV per atom above another structure of this formula, one from the Materials Project in space group P4_2/ncm."]}, "run_times": {"this_property": ["HSE06 single point (14 atoms, 12 k-points): 11 s on 16 vCPUs (Intel Xeon).", "HSE06 DFPT permittivity and Born charges with their ground state (14 atoms, 12 k-points): 3.9 min on 16 vCPUs (Intel Xeon).", "r²SCAN DFPT permittivity and Born charges with their ground state (14 atoms, 12 k-points): 55 s on 4 vCPUs (Intel Xeon).", "r²SCAN DFPT permittivity and Born charges with their ground state (14 atoms, 48 k-points, further k-points of its own for the field's response): 15 s on 16 vCPUs (AMD EPYC).", "Together these used 72 vCPU-minutes."]}}